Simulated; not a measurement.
{"formula": "Sr2MgPt3Al4", "space_group": "P-4m2", "property": "orbital make-up of the electronic states", "method": {"name": "r²SCAN, with Löwdin's projections of the states", "program": "our DFT code", "known_error": "In our tests on 61 crystals, our DFT code and VASP agreed within 0.05 eV on a centre and 1 point on a share nine times in ten, but another choice of orbitals often changes a share by 10 to 60% of itself, and typically moves a centre by 0.1 eV, or by 0.3 for an early metal's d and 0.7 for a metal's p."}, "notes": ["Our DFT code projects the states on free atoms' orbitals, made orthogonal by Löwdin's method, and our own script averages over energy, so counts and shares are approximate.", "A shell's centre is the mean energy of the middle 80% of its filled states, over all its element's atoms, and its marks are the means around their 10% and 90% points. Its count includes its share of the bonds, so a formally empty shell has one too.", "Energies are from the Fermi level, and states are counted down to −12 eV, or −17 for Al 3p. A shell may have gaps between its marks, so its centre is a mean and needn't be a level. Weight in a distant band can pull a mark far out, and the centre too.", "Densities of states are of both spins, and are converged to about 5%, except beside narrow peaks and in dips. Those at the Fermi level are averaged over about 0.1 eV, so beside a steep edge they take in its tail.", "The rest of the states lies in shells that aren't named, such as most elements' outer s, or in no orbital, as between the atoms. Most metals' empty p shells aren't projected on, so their neighbours' counts and shares take in part of that weight.", "The empty d shell of Sr is projected on for the shares, and not for the counts.", "The d shell of Sr is wide enough to take in part of the neighbours' states, so its weight at the Fermi level can be too high.", "These states are calculated without spin–orbit coupling, which would split Pt 5d."], "values": {"filled_shells": {"Pt 5d": {"electrons_per_atom": 9.2, "centre_eV": -3.62, "lower_mark_eV": -4.9, "upper_mark_eV": -2.3}, "Al 3p": {"electrons_per_atom": 2.4, "centre_eV": -2.81, "lower_mark_eV": -6.1, "upper_mark_eV": -0.3}}, "states_at_the_fermi_level_per_eV_per_atom": 0.57, "mean_states_per_eV_per_atom_in_ranges_from_the_fermi_level": {"−1.5 to 0 eV": 0.43, "−0.3 to 0 eV": 0.58, "0 to 0.3 eV": 0.55, "0 to 1.5 eV": 0.43}, "shares_at_the_fermi_level_percent": {"Al 3p": 51, "Sr 4d": 21, "Pt 5d": 15, "the rest": 13}, "states_at_the_fermi_level_per_eV_per_atom_of_its_element": {"Sr 4d": 0.62, "Pt 5d": 0.28, "Al 3p": 0.73}}, "structure": {"cell": {"a": 4.313, "c": 11.017}, "sites": [["Sr", "2g", 0, 0.5, 0.258], ["Mg", "1a", 0, 0, 0], ["Pt", "1b", 0.5, 0.5, 0], ["Pt", "2g", 0, 0.5, 0.624], ["Al", "1c", 0.5, 0.5, 0.5], ["Al", "1d", 0, 0, 0.5], ["Al", "2g", 0, 0.5, 0.8572]], "relaxed_in": "r²SCAN", "starting_structure": "a calculated one from the Alexandria database"}, "ground_state": {"method": "r²SCAN", "program": "our DFT code", "energy_above_hull_meV_per_atom": 88, "magnetic_order": "none"}, "notes_on_the_results": {"notes": ["Within 1.5 eV of the Fermi level the density of states, per eV and atom and averaged over about 0.1 eV, is highest (0.58) at −0.10 eV. It stays above half of that from −1.58 to +1.33 eV, which reaches beyond those 1.5 eV. Within 1.5 eV of the Fermi level it is lowest (0.28) at the upper end of that range."]}, "run_times": {"this_property": ["Our DFT code, r²SCAN single point with density of states, 2 runs (10 atoms, 256 k-points, 1,350-point k-mesh for the density of states): 24 to 25 s each on 16 vCPUs (AMD EPYC).", "Of these, the runs added for the analysis of the shells (methods run: r²SCAN) used 6.7 vCPU-minutes.", "Of these, the runs added for the analysis of the Fermi level (methods run: r²SCAN) used 6.4 vCPU-minutes.", "A calculation may also rest on runs that weren't added for it."]}}